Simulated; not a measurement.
{"property": "how strain changes a point defect's energies", "host": "fcc Pt", "formula": "Pt", "defect": "Ga on a site of Pt", "symbol": "Ga_Pt", "method": "Plane-wave PAW DFT, in a supercell of 108 sites with 6×6×6 k-points, Methfessel–Paxton smearing of 0.2 eV and the defect's own symmetry, at 0 K and without vibrations, dispersion or spin–orbit coupling. It started on that site and was rattled and relaxed, and no other site was searched. PBEsol relaxed the atoms to 0.005 eV/Å without strain, and to 0.01 at each strain of the series. r²SCAN and RPBE each moved the atoms again, without strain. Each method has its own lattice and elastic constants, and its cutoff's middle is 390 eV in PBEsol, 570 eV in r²SCAN and 390 eV in RPBE. Each relaxed cell was searched for lower electronic states of that symmetry. A strained one starts from the unstrained structure and magnetic order, so another form may come lower under strain. Dipoles come from the stress less the perfect supercell's, averaged over the defect's own symmetry.", "known_error": "On about 4×4×4 k-points the main method (PBEsol, or RPBE in Fe, Co and Ni) missed 63 measured volumes of solutes and vacancies in elemental metals by just over 25% of their mean size on average, with every clear sign right, which narrowly fails a mark that was set beforehand. It was worst in iron and for both vacancies that were checked, whose contractions came out about twice the measured ones. No compound was checked. The series' departures from straight lines depend on the k-mesh, and are unsure.", "definitions": "Strain and stress are positive in tension. The conventional cell's a lies along x and its b in the plane of x and y, and tensors are listed as xx, yy, zz, yz, xz and xy. The elastic dipole is minus the formation energy's slope in the strain, with the atoms' chemical potentials fixed. The relaxation volume is that energy's slope in the pressure, where 1 Å³ is 6.24 meV/GPa. It's the crystal's change of volume at a fixed number of sites. An atom's listed neighbours are only its nearest, and may leave out bonds that are over about a tenth longer. Under biaxial strain the crystal is a film on the named plane with a free face, and under uniaxial stress a bar along the named direction with free sides, both by linear elasticity.", "notes": ["r²SCAN has no value for the defect, since the perfect supercell fell into another electronic state."], "host_crystal": {"space_group": "Fm-3m", "a_b_c_Å": {"PBEsol": [3.918, 3.918, 3.918], "r²SCAN": [3.94, 3.94, 3.94], "RPBE": [3.992, 3.992, 3.992]}, "volume_per_atom_Å3": {"PBEsol": 15.03, "r²SCAN": 15.29, "RPBE": 15.91}, "bulk_modulus_GPa": {"PBEsol": 288, "r²SCAN": 272, "RPBE": 231}, "elastic_constants_in_PBEsol_GPa": {"C11": 359, "C12": 253, "C44": 76}}, "structure_in_PBEsol": {"point_group_within_0.04_Å": "m-3m", "in_words": "One Ga has 12 Pt at 2.74 Å, and lies on a site of Pt, which in the perfect crystal has 12 neighbours at a mean 2.77 Å.", "nearest_atoms_Å": ["Ga 0.00 0.00 0.00", "Pt 1.94 1.94 0.00", "Pt 1.94 0.00 1.94", "Pt 1.94 0.00 -1.94", "Pt -1.94 1.94 0.00", "Pt -1.94 -1.94 0.00", "Pt 0.00 -1.94 -1.94", "Pt -1.94 0.00 1.94", "Pt 0.00 1.94 1.94", "Pt 0.00 -1.94 1.94", "Pt 1.94 -1.94 0.00", "Pt -1.94 0.00 -1.94", "Pt 0.00 1.94 -1.94"]}, "Bader_charges_and_volumes_in_PBEsol": "Ga +0.97 e and 10.0 Å³", "elastic_dipole_eV": {"PBEsol": [-1.9, -1.9, -1.9, 0.0, 0.0, 0.0], "RPBE": [-1.5, -1.5, -1.5, 0.0, 0.0, 0.0]}, "relaxation_volume_Å3": {"PBEsol": -1.1, "RPBE": -1.1}, "slopes_of_the_formation_energy": {"meV_per_%_of_biaxial_strain": {"(1 1 1)": {"PBEsol": 15, "RPBE": 11}}, "meV_per_%_of_strain_under_uniaxial_stress": {"[1 0 0]": {"PBEsol": 3, "RPBE": 3}}}, "agreement_of_the_methods": "Each of the defect's volumes and slopes has 2 methods. Of the 2 that aren't close to zero, they agree on every sign, and their range is a median 14% of the largest size.", "series_in_PBEsol": {"hydrostatic_pressure": {"volume_change_%": [-1.5, 0.0, 1.5], "pressure_GPa": [4.5, 0.0, -4.13], "defect": {"change_in_formation_energy_meV": [-32, 0, 26], "mean_distance_from_Ga_to_its_12_nearest_Pt_Å": [2.728, 2.741, 2.755]}}, "biaxial_strain_on_(1 1 1)": {"strain_%": [-2.0, -1.0, 0.0, 1.0, 2.0], "stress_GPa": [-8.05, -3.65, 0.0, 3.17, 6.1], "volume_change_per_unit_strain": 0.78, "defect": {"change_in_formation_energy_meV": [-32, -14, 0, 17, 35], "mean_distance_from_Ga_to_its_12_nearest_Pt_Å": [2.727, 2.734, 2.741, 2.749, 2.757]}}, "uniaxial_stress_along_[1 0 0]": {"strain_%": [-1.0, 0.0, 1.0], "stress_GPa": [-1.44, 0.0, 1.56], "volume_change_per_unit_strain": 0.17, "defect": {"change_in_formation_energy_meV": [-4, 0, 2], "mean_distance_from_Ga_to_its_12_nearest_Pt_Å": [2.739, 2.741, 2.743]}}}, "run_times": ["PBEsol relaxation, in the DFT code (108 atoms): 71 s on 32 vCPUs (Intel Xeon).", "PBEsol relaxation and search for lower states of the perfect supercell, in the DFT code (108 atoms): 134 s on 32 vCPUs (AMD EPYC).", "PBEsol relaxation and search for lower states, in the DFT code (108 atoms): 483 s on 32 vCPUs (Intel Xeon).", "PBEsol relaxations and searches for lower states under strain of the perfect supercell, in the DFT code, 3 runs (108 atoms): 250 to 913 s each on 32 vCPUs (AMD EPYC).", "PBEsol relaxations and searches for lower states under strain, in the DFT code, 3 runs (108 atoms): 444 to 3,453 s each on 32 vCPUs (AMD EPYC, Intel Xeon).", "r²SCAN relaxation and search for lower states of the perfect supercell, in the DFT code (108 atoms): 487 s on 32 vCPUs (Intel Xeon).", "r²SCAN relaxation and search for lower states, in the DFT code (108 atoms): 1,681 s on 32 vCPUs (Intel Xeon).", "RPBE relaxation and search for lower states of the perfect supercell, in the DFT code (108 atoms): 155 s on 32 vCPUs (AMD EPYC).", "RPBE relaxation and search for lower states, in the DFT code (108 atoms): 1,149 s on 32 vCPUs (Intel Xeon)."]}